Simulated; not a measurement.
{"material": "amorphous La₀.₆Zr₀.₄O₁.₇ on SiGe₃", "family": "amorphous insulators on silicon, germanium and other cubic channels", "design": {"channel": "SiGe3", "host": "La", "guest": "Zr", "share": 0.4, "nitrogen": 0}, "what": "one periodic stack of amorphous La₀.₆Zr₀.₄O₁.₇ and SiGe₃(001), with two interfaces", "formula": "La24Zr16Ge64O84Si24", "method": "A stack is periodic, with two abrupt interfaces on SiGe₃(001), and has no native oxide, interlayer, hydrogen or fixed charge. The insulator has just enough extra anions to take the electrons of the faces' cut bonds. The channel is an unstrained, ordered cell of eight atoms, and not a random alloy. The insulator was melted and quenched between the faces by the learned potential PET-MAD, with every mass set to 25 u, under restraints that keep the channel whole, its back bonds free of anions, the anions apart and the film unpolarised. Then r²SCAN relaxed it for up to about eight steps at one k-point, with the channel's inner planes held, and lined up the two sides by the potentials at their atoms. The insulator's edges are medians over 6 cells of the glass alone, which PET-MAD quenched and r²SCAN relaxed. They are from PBE0 with 1/ε∞ of exact exchange, in one snapshot of PET-MAD's zero-point and 300 K vibrations. The channel's edges are HSE06's at r²SCAN's lattice, with the valence edge raised as spin–orbit coupling raises r²SCAN's. The code is our DFT code, but for the channel's lattice and spin–orbit shift and the glass's ε∞, which are VASP's.", "check_against_measurements": {"summary": "This method failed its check, against internal photoemission from one group on 12 channels and photoemission from seven groups on silicon. Between channels, a change in the insulator's conduction edge over the channel's valence edge was 0.68 eV off (root mean square), where 0.5 was allowed and predicting no change gives 0.70. A change of insulator was 0.69 eV off for electrons, against 0.64, and 0.87 for holes, against 0.92. Without silica, both were about twice as far off as predicting no change. Against internal photoemission, the conduction edges of insulators other than silica lay 0.5 eV too low on silicon, on average, and 0.5 eV too high on germanium. Barriers for holes were 0.7 eV too high on average, and Al₂O₃'s and HfO₂'s on silicon 0.9 to 2.3 eV too high. Nine of the alloy channels weren't compared, SiGe among them. The channel's gap, which the barrier for electrons subtracts, is unchecked, as are the density, the permittivity and the bonds.", "properties": {}}, "caveats": ["The potential feels no long-range field, and it sets where the ions near the interface end up, and so the interface's dipole. Melting eight pairs again in r²SCAN moved their mean barriers by up to 0.7 eV, and the standard errors leave that out.", "A stack has a gap if r²SCAN gives it over 0.3 eV at its one k-point. The others are averaged in, and the mean is unsound if they are the majority.", "By our own rule, a cell is partly crystallised if its cations' strongest Bragg peak is over half a perfect crystal's. Glassy ones have 0.15 to 0.4 of it, and some lie between.", "The hybrid's gaps of these glasses can miss those of real films by about 2 eV either way. Silica's is 9.9 eV against a measured 8.9 (Afanas'ev and Stesmans, 2000)."], "this_stack": {"electron_barrier_ev": 2.214, "hole_barrier_ev": 2.518, "r2scan_gap_at_one_k_point_ev": 1.212}, "mean_of_all_stacks": {"electron_barrier_ev": 2.551, "hole_barrier_ev": 2.181, "percent_with_a_gap": 100.0}, "partly_crystallised": false, "strongest_bragg_peak_of_the_cations": 0.263, "mean_atom_of_the_channel_faces": {"bonds_to_insulator_anions": 2.062, "bonds_to_insulator_cations": 0.0, "bonds_along_the_face": 0.0, "share_with_under_four_bonds": 0.0}, "largest_force_left_ev_angstrom": 0.266, "quench_ps": 13.8, "structure_from_learned_potential": {"lattice_angstrom": [[11.229, 0.0, 0.0], [0.0, 11.229, 0.0], [0.0, 0.0, 31.371]], "sites_fractional": [["Ge", 0.9891, 0.955, 0.4549], ["Ge", 0.2605, 0.2412, 0.4447], ["Ge", 0.01, 0.512, 0.4459], ["Ge", 0.2225, 0.7303, 0.4441], ["Ge", 0.5117, 0.0156, 0.4478], ["Ge", 0.7251, 0.2425, 0.451], ["Ge", 0.4727, 0.4581, 0.4449], ["Ge", 0.7713, 0.7403, 0.4474], ["Ge", 0.3744, 0.1142, 0.3984], ["Ge", 0.3672, 0.6126, 0.4037], ["Ge", 0.8758, 0.1146, 0.4115], ["Ge", 0.8769, 0.6145, 0.3976], ["Si", 0.1273, 0.3709, 0.4046], ["Si", 0.1182, 0.8696, 0.4001], ["Si", 0.6223, 0.3681, 0.3998], ["Si", 0.6297, 0.8699, 0.4069], ["Si", 0.2438, 0.9931, 0.3578], ["Si", 0.2442, 0.4935, 0.3584], ["Si", 0.7492, 0.9967, 0.3619], ["Si", 0.7439, 0.4943, 0.3575], ["Ge", 0.997, 0.2459, 0.3623], ["Ge", 0.9971, 0.7489, 0.3558], ["Ge", 0.4986, 0.2462, 0.3563], ["Ge", 0.4994, 0.7483, 0.3617], ["Ge", 0.1264, 0.1236, 0.3132], ["Ge", 0.3736, 0.3764, 0.3132], ["Ge", 0.1264, 0.6236, 0.3132], ["Ge", 0.3736, 0.8764, 0.3132], ["Ge", 0.6264, 0.1236, 0.3132], ["Ge", 0.8736, 0.3764, 0.3132], ["Ge", 0.6264, 0.6236, 0.3132], ["Ge", 0.8736, 0.8764, 0.3132], ["Ge", 0.0014, 0.9986, 0.2675], ["Ge", 0.2486, 0.2514, 0.2675], ["Ge", 0.0014, 0.4986, 0.2675], ["Ge", 0.2486, 0.7514, 0.2675], ["Ge", 0.5014, 0.9986, 0.2675], ["Ge", 0.7486, 0.2514, 0.2675], ["Ge", 0.5014, 0.4986, 0.2675], ["Ge", 0.7486, 0.7514, 0.2675], ["Ge", 0.3736, 0.1236, 0.2227], ["Ge", 0.3736, 0.6236, 0.2227], ["Ge", 0.8736, 0.1236, 0.2227], ["Ge", 0.8736, 0.6236, 0.2227], ["Si", 0.1264, 0.3764, 0.2227], ["Si", 0.1264, 0.8764, 0.2227], ["Si", 0.6264, 0.3764, 0.2227], ["Si", 0.6264, 0.8764, 0.2227], ["Si", 0.2486, 0.9986, 0.179], ["Si", 0.2486, 0.4986, 0.179], ["Si", 0.7486, 0.9986, 0.179], ["Si", 0.7486, 0.4986, 0.179], ["Ge", 0.0014, 0.2514, 0.179], ["Ge", 0.0014, 0.7514, 0.179], ["Ge", 0.5014, 0.2514, 0.179], ["Ge", 0.5014, 0.7514, 0.179], ["Ge", 0.1264, 0.1236, 0.1342], ["Ge", 0.3736, 0.3764, 0.1342], ["Ge", 0.1264, 0.6236, 0.1342], ["Ge", 0.3736, 0.8764, 0.1342], ["Ge", 0.6264, 0.1236, 0.1342], ["Ge", 0.8736, 0.3764, 0.1342], ["Ge", 0.6264, 0.6236, 0.1342], ["Ge", 0.8736, 0.8764, 0.1342], ["Ge", 0.0068, 0.9948, 0.0874], ["Ge", 0.2526, 0.249, 0.0853], ["Ge", 0.0032, 0.4962, 0.0864], ["Ge", 0.2472, 0.7537, 0.0878], ["Ge", 0.5014, 0.0006, 0.0888], ["Ge", 0.7561, 0.2463, 0.0898], ["Ge", 0.5069, 0.4942, 0.0863], ["Ge", 0.7554, 0.7445, 0.0871], ["Ge", 0.3726, 0.113, 0.0398], ["Ge", 0.3726, 0.6216, 0.0435], ["Ge", 0.8806, 0.1235, 0.0439], ["Ge", 0.8699, 0.6093, 0.0385], ["Si", 0.1321, 0.3769, 0.0398], ["Si", 0.1427, 0.8904, 0.0406], ["Si", 0.6401, 0.3643, 0.0433], ["Si", 0.6433, 0.8892, 0.0479], ["Si", 0.3027, 0.9808, 0.981], ["Si", 0.2242, 0.5272, 0.9968], ["Si", 0.7419, 0.0247, 0.9995], ["Si", 0.7826, 0.441, 0.9945], ["Ge", 0.0049, 0.2471, 0.9956], ["Ge", 0.0116, 0.7485, 0.0025], ["Ge", 0.5275, 0.2251, 0.9993], ["Ge", 0.5083, 0.7696, 0.0093], ["O", 0.0542, 0.3681, 0.8016], ["O", 0.9166, 0.4724, 0.4874], ["Zr", 0.7385, 0.1239, 0.6172], ["O", 0.3568, 0.941, 0.6811], ["O", 0.7883, 0.7836, 0.5872], ["Zr", 0.763, 0.4978, 0.5271], ["La", 0.4708, 0.0031, 0.8034], ["O", 0.126, 0.634, 0.9871], ["O", 0.8289, 0.0723, 0.731], ["O", 0.1405, 0.348, 0.6135], ["Zr", 0.3552, 0.1026, 0.7049], ["O", 0.5212, 0.436, 0.8767], ["O", 0.5471, 0.812, 0.8374], ["O", 0.6244, 0.4785, 0.5714], ["La", 0.9728, 0.1214, 0.5541], ["Zr", 0.8999, 0.9202, 0.9058], ["La", 0.0041, 0.6164, 0.8187], ["La", 0.6543, 0.6618, 0.6283], ["O", 0.8245, 0.9661, 0.9634], ["O", 0.3743, 0.1416, 0.5514], ["O", 0.9552, 0.0262, 0.6194], ["O", 0.7115, 0.4915, 0.9534], ["O", 0.3064, 0.0093, 0.8587], ["O", 0.3317, 0.0879, 0.9447], ["O", 0.7274, 0.9597, 0.6495], ["O", 0.2029, 0.1435, 0.4829], ["La", 0.823, 0.6329, 0.9154], ["O", 0.0732, 0.9405, 0.8805], ["Zr", 0.276, 0.0092, 0.5264], ["O", 0.2443, 0.8813, 0.5684], ["O", 0.2306, 0.6075, 0.5703], ["O", 0.3861, 0.374, 0.5817], ["Zr", 0.0053, 0.0842, 0.7176], ["O", 0.372, 0.2115, 0.6529], ["La", 0.5244, 0.874, 0.9116], ["O", 0.1594, 0.2089, 0.864], ["O", 0.3766, 0.338, 0.4668], ["O", 0.8674, 0.0829, 0.8817], ["O", 0.593, 0.7303, 0.7003], ["O", 0.5814, 0.7179, 0.9617], ["O", 0.9752, 0.5218, 0.887], ["La", 0.492, 0.5272, 0.9412], ["O", 0.0716, 0.0929, 0.7766], ["Zr", 0.7295, 0.8, 0.83], ["La", 0.4333, 0.5905, 0.5542], ["La", 0.1923, 0.7189, 0.9161], ["O", 0.5643, 0.0788, 0.8834], ["O", 0.3323, 0.5751, 0.7527], ["O", 0.5342, 0.0558, 0.734], ["O", 0.1878, 0.703, 0.8432], ["O", 0.2788, 0.5052, 0.9498], ["Zr", 0.0492, 0.4072, 0.7351], ["O", 0.0559, 0.9613, 0.5063], ["O", 0.9667, 0.2745, 0.7083], ["Zr", 0.0272, 0.7096, 0.7066], ["Zr", 0.6613, 0.427, 0.8314], ["O", 0.3541, 0.836, 0.7803], ["O", 0.1673, 0.1003, 0.5777], ["O", 0.7299, 0.6694, 0.4963], ["O", 0.3405, 0.326, 0.8168], ["La", 0.5442, 0.3639, 0.6426], ["O", 0.0067, 0.9066, 0.6941], ["O", 0.7298, 0.8426, 0.8972], ["O", 0.4142, 0.8833, 0.9809], ["O", 0.7031, 0.9883, 0.8124], ["La", 0.1619, 0.9037, 0.8056], ["Zr", 0.7109, 0.1297, 0.8538], ["La", 0.9733, 0.3111, 0.8858], ["Zr", 0.3955, 0.4119, 0.7617], ["O", 0.5931, 0.2015, 0.5952], ["O", 0.7307, 0.3179, 0.5013], ["O", 0.7763, 0.3081, 0.8644], ["O", 0.3958, 0.6989, 0.8998], ["O", 0.4411, 0.5719, 0.6391], ["O", 0.0394, 0.7853, 0.6117], ["O", 0.4511, 0.9688, 0.4966], ["La", 0.174, 0.9337, 0.6372], ["O", 0.9482, 0.5615, 0.7494], ["O", 0.204, 0.9145, 0.9492], ["O", 0.9061, 0.7836, 0.8546], ["O", 0.4988, 0.3308, 0.7197], ["O", 0.6369, 0.1118, 0.9802], ["O", 0.6087, 0.1361, 0.4677], ["La", 0.7298, 0.5807, 0.7343], ["O", 0.72, 0.4923, 0.6668], ["O", 0.3098, 0.1099, 0.7697], ["O", 0.7494, 0.4042, 0.7755], ["O", 0.8675, 0.8541, 0.4705], ["La", 0.7007, 0.9112, 0.7205], ["O", 0.5477, 0.7485, 0.5714], ["Zr", 0.1865, 0.0621, 0.9034], ["O", 0.2203, 0.3412, 0.7419], ["La", 0.6734, 0.871, 0.5366], ["O", 0.7716, 0.0377, 0.5583], ["O", 0.8609, 0.2453, 0.595], ["O", 0.1084, 0.6283, 0.4663], ["La", 0.2297, 0.5308, 0.6356], ["O", 0.1733, 0.0973, 0.6894], ["O", 0.8658, 0.5195, 0.5755], ["La", 0.3988, 0.6644, 0.8238], ["Zr", 0.2752, 0.2382, 0.5994], ["O", 0.5939, 0.2386, 0.8184], ["O", 0.7129, 0.2416, 0.6672], ["O", 0.5329, 0.4932, 0.4946], ["La", 0.4325, 0.2487, 0.8832], ["O", 0.2604, 0.8004, 0.4914], ["O", 0.8916, 0.3574, 0.9744], ["O", 0.0589, 0.1898, 0.9456], ["O", 0.0688, 0.7608, 0.7656], ["La", 0.3842, 0.7432, 0.7085], ["La", 0.5257, 0.2737, 0.5321], ["La", 0.6899, 0.2294, 0.7389], ["O", 0.1917, 0.725, 0.679], ["La", 0.9025, 0.4031, 0.6347], ["O", 0.4875, 0.306, 0.9527], ["La", 0.1024, 0.7398, 0.5426], ["Zr", 0.8873, 0.8622, 0.6321], ["O", 0.5321, 0.5069, 0.7916], ["Zr", 0.1892, 0.2346, 0.7986], ["O", 0.9745, 0.773, 0.9455], ["O", 0.729, 0.6021, 0.8469], ["O", 0.0584, 0.5188, 0.682], ["O", 0.7668, 0.7615, 0.7705], ["O", 0.8547, 0.7279, 0.6799]]}, "structure_after_r2scan": {"lattice_angstrom": [[11.229, 0.0, 0.0], [0.0, 11.229, 0.0], [0.0, 0.0, 31.371]], "sites_fractional": [["Ge", 0.9949, 0.9611, 0.4545], ["Ge", 0.2613, 0.2499, 0.4451], ["Ge", 0.0003, 0.5128, 0.4459], ["Ge", 0.2255, 0.7162, 0.4406], ["Ge", 0.5101, 0.0223, 0.4481], ["Ge", 0.716, 0.2458, 0.4534], ["Ge", 0.472, 0.4662, 0.4431], ["Ge", 0.7746, 0.7499, 0.4481], ["Ge", 0.3732, 0.1199, 0.3988], ["Ge", 0.3675, 0.6092, 0.3986], ["Ge", 0.8743, 0.1208, 0.4141], ["Ge", 0.8722, 0.6186, 0.3977], ["Si", 0.1232, 0.3734, 0.4056], ["Si", 0.1242, 0.8705, 0.4014], ["Si", 0.6221, 0.3702, 0.4004], ["Si", 0.6295, 0.8751, 0.4083], ["Si", 0.2459, 0.995, 0.3576], ["Si", 0.2408, 0.49, 0.3567], ["Si", 0.7506, 0.9992, 0.3625], ["Si", 0.7435, 0.4951, 0.3571], ["Ge", 0.9967, 0.2466, 0.3623], ["Ge", 0.9995, 0.7506, 0.3564], ["Ge", 0.4995, 0.2483, 0.3561], ["Ge", 0.5021, 0.7511, 0.3608], ["Ge", 0.1264, 0.1236, 0.3132], ["Ge", 0.3736, 0.3764, 0.3132], ["Ge", 0.1264, 0.6236, 0.3132], ["Ge", 0.3736, 0.8764, 0.3132], ["Ge", 0.6264, 0.1236, 0.3132], ["Ge", 0.8736, 0.3764, 0.3132], ["Ge", 0.6264, 0.6236, 0.3132], ["Ge", 0.8736, 0.8764, 0.3132], ["Ge", 0.0014, 0.9986, 0.2675], ["Ge", 0.2486, 0.2514, 0.2675], ["Ge", 0.0014, 0.4986, 0.2675], ["Ge", 0.2486, 0.7514, 0.2675], ["Ge", 0.5014, 0.9986, 0.2675], ["Ge", 0.7486, 0.2514, 0.2675], ["Ge", 0.5014, 0.4986, 0.2675], ["Ge", 0.7486, 0.7514, 0.2675], ["Ge", 0.3736, 0.1236, 0.2227], ["Ge", 0.3736, 0.6236, 0.2227], ["Ge", 0.8736, 0.1236, 0.2227], ["Ge", 0.8736, 0.6236, 0.2227], ["Si", 0.1264, 0.3764, 0.2227], ["Si", 0.1264, 0.8764, 0.2227], ["Si", 0.6264, 0.3764, 0.2227], ["Si", 0.6264, 0.8764, 0.2227], ["Si", 0.2486, 0.9986, 0.179], ["Si", 0.2486, 0.4986, 0.179], ["Si", 0.7486, 0.9986, 0.179], ["Si", 0.7486, 0.4986, 0.179], ["Ge", 0.0014, 0.2514, 0.179], ["Ge", 0.0014, 0.7514, 0.179], ["Ge", 0.5014, 0.2514, 0.179], ["Ge", 0.5014, 0.7514, 0.179], ["Ge", 0.1264, 0.1236, 0.1342], ["Ge", 0.3736, 0.3764, 0.1342], ["Ge", 0.1264, 0.6236, 0.1342], ["Ge", 0.3736, 0.8764, 0.1342], ["Ge", 0.6264, 0.1236, 0.1342], ["Ge", 0.8736, 0.3764, 0.1342], ["Ge", 0.6264, 0.6236, 0.1342], ["Ge", 0.8736, 0.8764, 0.1342], ["Ge", 0.0055, 0.9985, 0.0868], ["Ge", 0.252, 0.2501, 0.0857], ["Ge", 0.0004, 0.4994, 0.0872], ["Ge", 0.2451, 0.7556, 0.0877], ["Ge", 0.4988, 0.0034, 0.0887], ["Ge", 0.7538, 0.2478, 0.0903], ["Ge", 0.5026, 0.4973, 0.0874], ["Ge", 0.7516, 0.749, 0.0883], ["Ge", 0.369, 0.1145, 0.0391], ["Ge", 0.3707, 0.6243, 0.0435], ["Ge", 0.8786, 0.1282, 0.0433], ["Ge", 0.8645, 0.6155, 0.0408], ["Si", 0.1289, 0.3802, 0.0413], ["Si", 0.1378, 0.8903, 0.0389], ["Si", 0.6312, 0.366, 0.0456], ["Si", 0.6393, 0.8902, 0.0475], ["Si", 0.2893, 0.9751, 0.983], ["Si", 0.2203, 0.5299, 0.9984], ["Si", 0.7394, 0.0268, 0.9997], ["Si", 0.7685, 0.4561, 0.9997], ["Ge", 0.9933, 0.2651, 0.9962], ["Ge", 0.007, 0.7459, 0.003], ["Ge", 0.5242, 0.227, 0.0], ["Ge", 0.5021, 0.7727, 0.0091], ["O", 0.0538, 0.3587, 0.7982], ["O", 0.9136, 0.4826, 0.4903], ["Zr", 0.7412, 0.1355, 0.6176], ["O", 0.3675, 0.9208, 0.6805], ["O", 0.7863, 0.7859, 0.5878], ["Zr", 0.7538, 0.5077, 0.5277], ["La", 0.4738, 0.9956, 0.8024], ["O", 0.1219, 0.6346, 0.988], ["O", 0.8376, 0.0633, 0.7258], ["O", 0.1326, 0.3227, 0.6144], ["Zr", 0.3639, 0.0821, 0.7038], ["O", 0.5169, 0.4292, 0.8766], ["O", 0.5441, 0.8053, 0.837], ["O", 0.6093, 0.4894, 0.5698], ["La", 0.9869, 0.1283, 0.5602], ["Zr", 0.8941, 0.9148, 0.9056], ["La", 0.9946, 0.6187, 0.8146], ["La", 0.6607, 0.6611, 0.6249], ["O", 0.8221, 0.9695, 0.9634], ["O", 0.3742, 0.1478, 0.5574], ["O", 0.9376, 0.071, 0.6369], ["O", 0.6986, 0.5038, 0.958], ["O", 0.3166, 0.9787, 0.8604], ["O", 0.3109, 0.0858, 0.9469], ["O", 0.7182, 0.9663, 0.647], ["O", 0.2092, 0.1615, 0.4869], ["La", 0.8218, 0.6222, 0.9135], ["O", 0.0694, 0.9234, 0.8808], ["Zr", 0.2808, 0.0226, 0.5279], ["O", 0.2648, 0.8725, 0.5614], ["O", 0.2195, 0.6172, 0.5679], ["O", 0.3705, 0.3677, 0.5932], ["Zr", 0.0028, 0.0844, 0.7021], ["O", 0.3986, 0.2035, 0.6586], ["La", 0.5099, 0.8694, 0.91], ["O", 0.1592, 0.1835, 0.8586], ["O", 0.3781, 0.3473, 0.466], ["O", 0.8669, 0.0765, 0.8803], ["O", 0.5954, 0.7246, 0.7001], ["O", 0.5666, 0.7189, 0.9609], ["O", 0.9805, 0.5211, 0.8846], ["La", 0.4825, 0.5278, 0.9395], ["O", 0.078, 0.091, 0.765], ["Zr", 0.7255, 0.7986, 0.8299], ["La", 0.4121, 0.6497, 0.5419], ["La", 0.175, 0.7107, 0.9117], ["O", 0.5589, 0.0765, 0.8834], ["O", 0.3233, 0.5654, 0.7546], ["O", 0.5413, 0.0524, 0.7335], ["O", 0.1789, 0.6983, 0.8389], ["O", 0.2733, 0.502, 0.9518], ["Zr", 0.0535, 0.406, 0.7318], ["O", 0.0737, 0.9669, 0.5039], ["O", 0.969, 0.2777, 0.7041], ["Zr", 0.0227, 0.7042, 0.7016], ["Zr", 0.6591, 0.4213, 0.8312], ["O", 0.3528, 0.8299, 0.7778], ["O", 0.174, 0.0811, 0.5821], ["O", 0.7296, 0.6816, 0.4972], ["O", 0.3395, 0.312, 0.8143], ["La", 0.5405, 0.3712, 0.6449], ["O", 0.0186, 0.8997, 0.6851], ["O", 0.7238, 0.8391, 0.8977], ["O", 0.4117, 0.8903, 0.983], ["O", 0.7013, 0.9835, 0.813], ["La", 0.1628, 0.902, 0.797], ["Zr", 0.7084, 0.1269, 0.8549], ["La", 0.9787, 0.3061, 0.8805], ["Zr", 0.3968, 0.4058, 0.7617], ["O", 0.5995, 0.2114, 0.5923], ["O", 0.7131, 0.3335, 0.5007], ["O", 0.7752, 0.3044, 0.8656], ["O", 0.3825, 0.6929, 0.8985], ["O", 0.4257, 0.5684, 0.6501], ["O", 0.0275, 0.8418, 0.5957], ["O", 0.439, 0.9726, 0.4946], ["La", 0.1954, 0.9094, 0.6339], ["O", 0.9461, 0.5584, 0.7449], ["O", 0.2042, 0.8987, 0.9483], ["O", 0.8991, 0.7771, 0.8549], ["O", 0.5177, 0.3446, 0.7215], ["O", 0.6351, 0.1159, 0.9817], ["O", 0.6048, 0.1382, 0.4718], ["La", 0.7185, 0.5734, 0.7351], ["O", 0.721, 0.4975, 0.6669], ["O", 0.3104, 0.0924, 0.7678], ["O", 0.7492, 0.3985, 0.7763], ["O", 0.8794, 0.8556, 0.4724], ["La", 0.7006, 0.9039, 0.7181], ["O", 0.5453, 0.7678, 0.5716], ["Zr", 0.1929, 0.0399, 0.8989], ["O", 0.2235, 0.3334, 0.7384], ["La", 0.6839, 0.8801, 0.5384], ["O", 0.8089, 0.0232, 0.5657], ["O", 0.8554, 0.2574, 0.5884], ["O", 0.0987, 0.6326, 0.4627], ["La", 0.2287, 0.5146, 0.6289], ["O", 0.191, 0.0933, 0.6764], ["O", 0.8466, 0.532, 0.578], ["La", 0.3901, 0.6619, 0.822], ["Zr", 0.274, 0.2179, 0.6105], ["O", 0.5952, 0.2332, 0.818], ["O", 0.724, 0.2514, 0.6664], ["O", 0.5184, 0.5193, 0.4926], ["La", 0.4289, 0.2462, 0.8824], ["O", 0.285, 0.7511, 0.4902], ["O", 0.8781, 0.3747, 0.9809], ["O", 0.0406, 0.2175, 0.9454], ["O", 0.0646, 0.7605, 0.76], ["La", 0.3852, 0.7165, 0.7042], ["La", 0.5071, 0.3023, 0.5363], ["La", 0.697, 0.2234, 0.7385], ["O", 0.1854, 0.715, 0.6716], ["La", 0.8946, 0.4015, 0.6358], ["O", 0.4807, 0.305, 0.9534], ["La", 0.0969, 0.7503, 0.5356], ["Zr", 0.8843, 0.8859, 0.6301], ["O", 0.5294, 0.5058, 0.7925], ["Zr", 0.1841, 0.2237, 0.7926], ["O", 0.9645, 0.7671, 0.9469], ["O", 0.7278, 0.5937, 0.8471], ["O", 0.0565, 0.514, 0.6776], ["O", 0.7659, 0.7545, 0.771], ["O", 0.856, 0.7408, 0.674]]}, "definitions": "The barrier for holes is the channel's valence edge less the insulator's, and that for electrons is the insulator's conduction edge less the channel's. By our own rule, the glass's valence edge passes over one filled level for every 20 anions, which in oxides usually puts it 0.2 to 0.7 eV under the highest, and with nitrogen can put it further. Its conduction edge passes over up to as many empty levels that are spread over fewer than ten atoms.", "run_times": ["r²SCAN and HSE06 on the channel's crystal in our DFT code (8 atoms): 227 s on 16 vCPUs (AMD EPYC).", "melt, quench and vibrations of the glass with PET-MAD, 6 runs (100 atoms): 2,197 to 2,716 s each on 4 vCPUs (AMD EPYC).", "r²SCAN relaxation of the glass in our DFT code, 6 runs (100 atoms): 167 to 1,066 s each on 16 vCPUs (AMD EPYC, Intel Xeon).", "levels of the glass in our DFT code, once with HSE06 and twice with dielectric-dependent PBE0, 6 runs (100 atoms): 274 to 711 s each on 16 vCPUs (AMD EPYC, Intel Xeon).", "melt and quench of the insulator on the channel with PET-MAD, 10 runs (212 atoms): 461 to 1,265 s each on 16 vCPUs (AMD EPYC, Intel Xeon).", "r²SCAN relaxation of the stack in our DFT code, 10 runs (212 atoms): 205 to 737 s each on 16 vCPUs (AMD EPYC, Intel Xeon)."]}